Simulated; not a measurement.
{"formula": "AuAsOS", "space_group": "P2_1", "property": "point defect", "of": {"defect": "Se on As's site", "site": ["As", "2a", 0.452, 0.3899, 0.7046]}, "method": {"name": "HSE06 supercell at one k-point, with the atoms held where r²SCAN left them after a search in PBEsol, and corrected for its size", "program": "VASP 6.6.1, with our DFT code for the band gap and the permittivities, and pydefect 0.10.1 for the correction", "known_error": "Twenty donors' levels were 0.13 eV from measured ones on average, but the eight deeper than 0.1 eV were 0.3 off and the worst 1.2; it binds localised holes less deeply than our study in r²SCAN, by up to 2 eV in the widest gaps."}, "notes": ["Charges from +1 to −1 were calculated, in a supercell of 64 atoms whose images lie 11.3 Å apart. There, at one mean-value k-point, away from Γ, VASP relaxed twelve defect structures with PBEsol, and then, with r²SCAN, the best at each charge that the defect held. A relaxation stops, often at its first step in the second functional, once it is predicted to gain under 4 meV more in the first or 8 meV in the second, and that gain is counted. One that runs out of steps may have up to 50 meV left. The size correction (after Kumagai and Oba) uses a static permittivity of 6.1 to 8.6 by axis. Of two sites it is on the one that is lowest at a charge of +1, by 0.39 eV in PBEsol. Its other charges were started only there, and on another site its levels may differ.", "Only the nearest neighbours are listed, so longer bonds may be left out.", "The remaining notes are on the crystal's structure and ground state.", "In our tests on compounds of Rh, Ir, Pd, Pt or Au with oxygen or a halogen, the gap in r²SCAN was typically 30 to 50% narrower than HSE06's, which may itself be too wide.", "With spin–orbit coupling a gap in r²SCAN is usually too narrow, so it needn't be nearer the real one than the gap without."], "caution": "Some of these results are doubtful; see the notes after them.", "structure": {"cell": {"a": 6.607, "b": 4.559, "c": 12.325, "beta": 98.16}, "sites": [["Au", "2a", 0.0544, 0, 0.1866], ["Au", "2a", 0.3406, 0.2102, -0.0003], ["As", "2a", 0.0335, 0.7502, 0.5926], ["As", "2a", 0.452, 0.3899, 0.7046], ["O", "2a", 0.0804, -0.077, 0.466], ["O", "2a", 0.2971, 0.6286, 0.6151], ["S", "2a", 0.2229, 0.2003, 0.8141], ["S", "2a", 0.3598, 0.2465, 0.1874]], "relaxed_in": "r²SCAN", "starting_structure": "a calculated one from the Open Quantum Materials Database"}, "values": {"host_band_gap_eV": 2.87, "stable_charges": [1, 0, -1], "transition_levels": [{"charges": "+1/0", "above_valence_band_eV": 1.03, "below_conduction_band_eV": 1.84}, {"charges": "0/-1", "above_valence_band_eV": 1.3, "below_conduction_band_eV": 1.57}]}, "ground_state": {"method": "r²SCAN", "program": "our DFT code", "energy_above_hull_meV_per_atom": 65, "magnetic_order": "none"}, "notes_on_the_results": {"notes": ["VASP then ran HSE06 on four of the defect's structures and on the perfect cell, with the atoms held. Those are the states that were stable in r²SCAN or might become so, and the hybrid hasn't tested any other charge. The valence-band top is the perfect cell's highest level, moved by r²SCAN's step from its k-point to the true top, and the gap of 2.9 eV is HSE06's by our DFT code. These values leave out spin–orbit coupling, which narrows the ground state's gap by 0.14 eV.", "As the Fermi level rises through the gap, the defect's charge goes from +1 to 0, then −1. (+1/0) lies 1.03 eV above the valence-band top and 1.84 eV below the conduction-band bottom. (0/−1) lies 1.30 eV above the valence-band top and 1.57 eV below the conduction-band bottom.", "Counting from the valence-band top, the study from r²SCAN's energies, in the same gap, has (+1/0) unsettled at 0.70 eV; (0/−1) at 1.52 eV. That study's energy at a charge of 0 isn't plain r²SCAN's, whose self-interaction tends to spread a carrier. The trapped hole's energy is taken from its orbital, as calculated in the same structure without that carrier.", "At a charge of +1, it has 1 O at 1.73 Å and 2 S at 2.30 Å, where As had 1 O at 1.77 Å and 2 S at 2.34 Å. At a charge of 0, with one unpaired electron and 77% of the atoms' spin on one Se and two S, it has 1 O at 1.77 Å and 2 S at 2.47 to 2.51 Å, where As had 1 O at 1.77 Å and 2 S at 2.34 Å, and lies 0.7 Å off the site, and one S atom has moved 0.7 Å away from the defect's site. At a charge of −1, it has 1 O at 1.84 Å and 2 S at 2.50 to 2.60 Å, where As had 1 O at 1.77 Å and 2 S at 2.34 Å, and lies 1.2 Å off the site, and one S atom has moved 0.9 Å away from the defect's site.", "With self-interaction taken out, the study in r²SCAN traps a hole 1.52 eV from the valence-band top, at a charge of 0. Methods can differ by half an eV or more on such a carrier, even on one structure.", "At a charge of −1 at least one starting structure didn't settle, or rearranged the whole cell, and is left out.", "HSE06 often makes so wide a gap too narrow, by a few tenths of an eV or, in the widest, by over 2 eV, so levels may lie further from one edge or both than is given, and one just inside the true gap may be missed.", "The remaining notes are on the crystal's structure and ground state.", "The crystal's relaxation moved far from the starting structure."]}, "run_times": {"this_property": ["Our DFT code, r²SCAN single point (16 atoms, 32 k-points): 29 s on 4 vCPUs (Intel Xeon).", "Our DFT code, HSE06 single point with band energies (16 atoms, 32 k-points, bands at 6 k-points): 2.5 min on 16 vCPUs (AMD EPYC).", "Our DFT code, r²SCAN single point with band energies (16 atoms, 70 k-points, bands at 4 k-points): 69 s on 4 vCPUs (Intel Xeon).", "Our DFT code, r²SCAN DFPT Γ-point phonons, permittivity and Born charges with their ground state (16 atoms, 40 k-points, further k-points of its own for the field's response): 53 s on 16 vCPUs (AMD EPYC).", "pydefect, finite-size charge corrections, 21 runs: 1 to 4 s each on 4 vCPUs, summing to 53 s.", "Its runs, timed or not, include those on the perfect crystal, and the semilocal search for the defect's structures."]}}